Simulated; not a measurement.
{"formula": "KNaRuO4", "space_group": "P2_1/m", "property": "relaxed structure and formation energy", "method": {"name": "r²SCAN", "program": "dft", "known_error": "On oxides and halides in our tests, it missed measured formation enthalpies by 0.07 eV per atom and volumes by 1% on average. Its competing phases and elements may have used any of our builds. Put on one zero, their energies agreed within 0.13 meV per atom in nine of ten, but about one magnetic run in fifty ended in another state."}, "notes": ["A learned potential took the relaxation's first steps, and DFT finished it. No distortion of lower symmetry was looked for, except any that an order of spins or orbitals brings, so the crystal may be unstable against one.", "The hull is built from a list of measured and predicted phases of these elements, in the same method. Most of those were relaxed by a learned potential and then loosely by DFT, which in a few left the potential's cell as it was.", "In our tests the cohesive energies of 22 transition metals missed by 0.4 eV per atom on average, and a compound carries its elements' errors in proportion.", "A label such as O1 counts that element's sites, in the structure's order.", "The formation energy is relative to bcc K, bcc Na, hcp Ru and O₂ molecules.", "Our list of phases has no other structure of this formula, so none was compared.", "Its gap is called direct or indirect in the zone of the magnetic cell, which is twice as large as the crystal's primitive cell and folds its bands.", "The calculation leaves out spin–orbit coupling, which is strong on Ru, and can change or remove the moments, and with them the order and any gap.", "r²SCAN can choose the wrong magnetic order, or give one to a crystal that really has none."], "caution": "Some of these results are doubtful; see the notes after them.", "structure": {"cell": {"a": 5.971, "b": 5.932, "c": 7.096, "beta": 107.22}, "sites": [["K", "2e", 0.2294, 0.25, 0.4459], ["Na", "2e", 0.3144, 0.25, 0.961], ["Ru", "2e", 0.77, 0.25, 0.833], ["O", "2e", 0.9502, 0.25, 0.0781], ["O", "2e", 0.9409, 0.25, 0.6683], ["O", "4f", 0.4342, 0.5219, 0.2121]], "relaxed_in": "r²SCAN", "before_relaxation": {"source": "a calculated one from the Alexandria database", "space_group": "P2_1/m", "cell": {"a": 6.077, "b": 6.156, "c": 7.194, "beta": 106.97}, "sites": [["K", "2e", 0.2283, 0.25, 0.4443], ["Na", "2e", 0.3172, 0.25, 0.9683], ["Ru", "2e", 0.7713, 0.25, 0.8323], ["O", "2e", 0.9478, 0.25, 0.078], ["O", "2e", 0.9477, 0.25, 0.6716], ["O", "4f", 0.4302, 0.5251, 0.2128]]}}, "values": {"formation_energy_eV_per_atom": -1.414, "energy_above_hull_meV_per_atom": 74, "cohesive_energy_eV_per_atom": 4.21, "band_gap_eV": 1.3, "gap_is_direct": false, "least_direct_gap_eV": 1.31, "density_g_per_cm3": 3.14, "volume_Å3_per_atom": 17.15, "magnetic_order": "antiferromagnetic", "kind_of_order_is_decided_in_this_method": true, "net_moment_μB_per_formula_unit": 0.0, "dimensions_of_bonding": 3, "is_polar": false, "nearest_neighbours_Å": {"Ru–O": 1.75, "Na–O": 2.35, "K–O": 2.65}, "neighbours": {"K": "8 O at 2.65 to 3.16 Å", "Na": "6 O at 2.35 to 2.59 Å [distorted NaO₆ trigonal prism]", "Ru": "4 O (1 at 1.75, 1 at 1.76 and 2 at 1.79 Å) [RuO₄ tetrahedron, angles 99 to 112°]", "O1": "1 Ru at 1.75 Å, 1 Na at 2.55 Å and 1 K at 2.65 Å", "O2": "1 Ru at 1.76 Å, 1 Na at 2.56 Å and 3 K (1 at 2.66 and 2 at 3.16 Å)", "O3": "1 Ru at 1.79 Å, 2 Na at 2.35 and 2.59 Å and 2 K at 2.84 and 2.98 Å"}, "shortest_distances_of_other_pairs_Å": {"Na–Ru": 3.11, "K–Na": 3.54, "K–Ru": 3.57, "Na–Na": 3.65}, "lowest_mixture_of_other_formulas": [{"formula": "K2RuO4", "space_group": "P2_1/c", "share_of_atoms": 0.5, "formation_energy_eV_per_atom": -1.506, "structure_is_by_analogy": true}, {"formula": "Na2RuO4", "space_group": "P2_1/c", "share_of_atoms": 0.5, "formation_energy_eV_per_atom": -1.469, "structure_is_from": "the Materials Project"}], "energy_above_that_mixture_meV_per_atom": 74}, "notes_on_the_results": {"notes": ["Through its 6 O, Na shares edges with 2 Na and 2 Ru, and corners with 2 Ru. Through its 4 O, Ru shares edges with 2 Na, and corners with 2 Na. That count leaves out K.", "Without a U, the gap in r²SCAN of a compound with moments on an open d shell can be several times too narrow."]}, "run_times": {"relaxation_and_ground_state": ["The learned potential PET-MAD, first guess at the structure, which DFT may not use (14 atoms): 10 s on 4 vCPUs (AMD EPYC).", "r²SCAN single point, 14 runs: from 7 s (14 atoms, 24 k-points, light settings) to 31 s (28 atoms, 18 k-points, spin-polarised, light settings) on 4 vCPUs (Intel Xeon), summing to 4.6 min.", "r²SCAN single point, 8 runs (spin-polarised): from 7 s (28 atoms, 12 k-points, light settings) to 75 s (28 atoms, 100 k-points) on 16 vCPUs (Intel Xeon), summing to 3.4 min.", "r²SCAN relaxation (14 atoms, 40 k-points, spin-polarised, 6 steps): 25 s on 16 vCPUs (Intel Xeon).", "r²SCAN single point with band energies, 2 runs (28 atoms, 100 k-points, spin-polarised): 72 s (bands at 62 k-points) and 86 s (bands at 111 k-points) on 16 vCPUs (Intel Xeon).", "Together these used 2.0 vCPU-hours."]}}